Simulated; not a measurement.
{"formula": "Ca2NiFeN2", "space_group": "Pmmm", "property": "electric field gradients and quadrupole couplings", "method": {"name": "r²SCAN", "program": "our DFT code", "known_error": "In our tests on 74 crystals, none a known magnet or with a U, 83 quadrupole couplings lay typically 10% from the measured ones, but small ones can be far off, and in four salts with nearly degenerate d orbitals Fe's Mössbauer splittings were mostly 1.6 to 3 times too large."}, "notes": ["The gradients are for atoms at rest. Vzz is the tensor's principal value of largest size. A coupling is the size of eQVzz/h, for the isotope's tabulated quadrupole moment Q (Stone, IAEA, INDC(NDS)-0833, 2021). A site's number counts its element's sites in the structure's order.", "The gradient at Ni is less sure than the known error says. In our repeats of gradients over 0.3 × 10²¹ V/m² that passed our other checks, our DFT code's and VASP's sizes differed by over a quarter at 17 of 48 sites of Ni and 12 of 44 of Ir, against 4% of all others.", "The remaining notes are on the crystal's structure and ground state.", "r²SCAN can give a metal moments that are too large, or that the real one lacks, and can choose the wrong order."], "caution": "Some of these results are doubtful; see the notes after them.", "structure": {"cell": {"a": 3.534, "b": 3.644, "c": 7.039}, "sites": [["Ca", "2q", 0, 0, 0.2468], ["Ni", "1f", 0.5, 0.5, 0], ["Fe", "1h", 0.5, 0.5, 0.5], ["N", "1d", 0.5, 0, 0.5], ["N", "1e", 0, 0.5, 0]], "relaxed_in": "r²SCAN", "starting_structure": "a calculated one from the Open Quantum Materials Database"}, "values": {"sites": {"Ca": {"Vzz_1e21_V_per_m2": -2.45, "asymmetry": 0.22, "isotope": "43Ca", "quadrupole_coupling_size_MHz": 2.42, "highest_NQR_line_MHz": 0.516}, "Ni": {"Vzz_1e21_V_per_m2": -2.67, "asymmetry": 0.1, "isotope": "61Ni", "quadrupole_coupling_size_MHz": 10.4, "highest_NQR_line_MHz": 5.23}, "Fe": {"Vzz_1e21_V_per_m2": -13.5, "asymmetry": 0.11}, "N1": {"Vzz_1e21_V_per_m2": -1.64, "asymmetry": 0.59, "Vzz_axis": "along b (towards a neighbouring Fe)", "isotope": "14N", "quadrupole_coupling_size_MHz": 0.812, "highest_NQR_line_MHz": 0.729}, "N2": {"Vzz_1e21_V_per_m2": -1.76, "asymmetry": 0.35, "Vzz_axis": "along a (towards a neighbouring Ni)", "isotope": "14N", "quadrupole_coupling_size_MHz": 0.871, "highest_NQR_line_MHz": 0.73}}}, "ground_state": {"method": "r²SCAN", "program": "our DFT code", "energy_above_hull_meV_per_atom": 29, "magnetic_order": "antiferromagnetic"}, "notes_on_the_results": {"notes": ["By Löwdin's projections, N1's p orbital along the axis of Vzz holds 1.47 electrons, and the two across it 1.47 each on average; N2's p orbital along the axis of Vzz holds 1.47 electrons, and the two across it 1.44 each on average. These counts move charge from anions to cations, so they compare only between sites with like neighbours, and to about 0.03 electron. In our tests an imbalance of under 0.2 electron followed the gradient poorly.", "At Ca, Ni and Fe, a coarser mesh of k-points may change the gradient by up to a quarter, or by 0.04 × 10²¹ V/m² where it is small.", "The gradients are those of the magnetic state, whose order, uneven filling of the orbitals or slight distortion can give a site a gradient or an asymmetry that the structure's symmetry forbids. Where it makes a site's atoms differ, the largest is given. Vzz runs from −2.67 to −1.45 at Ni. An NQR line leaves out the hyperfine field of that order, which would split it.", "The remaining notes are on the crystal's structure and ground state.", "The ground state's bands, in r²SCAN, touch or overlap only slightly, and that functional can close a real gap."]}, "run_times": {"this_property": ["Our DFT code, r²SCAN single point with electric field gradients, 2 runs (24 atoms, spin-polarised): 79 s (280 k-points) and 1.9 min (560 k-points) on 16 vCPUs (AMD EPYC).", "Our DFT code, r²SCAN single point (24 atoms, 384 k-points, spin-polarised): 2.1 min on 16 vCPUs (AMD EPYC).", "Together these used 85 vCPU-minutes."]}}